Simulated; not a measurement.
{"title": "A matched pair for the selective deposition of Mo: MoOCl₄, with no inhibitor, on oxidised Ru and on SiO₂", "precursor": "MoOCl₄ [tetrachlorooxomolybdenum]", "co-reactant": "H₂ [hydrogen]", "series": ["Selective deposition: MoOCl₄ [tetrachlorooxomolybdenum], with no inhibitor, on two surfaces. The first is each member in turn, and the second is amorphous SiO₂ with 4.1 OH per nm²", "Selective deposition: each precursor, with no inhibitor, on two surfaces. The first is a disordered RuO₂ layer on Ru(0001), with 3.8 OH per nm² (a model of ruthenium's native oxide), and the second is amorphous SiO₂ with 4.1 OH per nm²"], "method": "Plane-wave PAW DFT, on periodic slabs. Learned potentials quenched any glass and proposed the poses and paths, and r²SCAN+rVV10 refined the lowest, so it gives the structures, bond lengths and charges. The other functionals' energies are single points on those structures, with hybrids only where the slab has a gap. A lower pose or path may exist, and only a few sorts of first reaction were searched.", "known_errors": "Such calculations failed our test of whether they predict a measured selectivity. A kinetic rule, which we fixed beforehand, turned their energies into a call of growth on one surface, on the other, or with no selectivity. It was right for 22 of 50 published cases (44%), where always saying “no selectivity” is right for 25. Of the 25 selective cases it got 6 and had 3 backwards, and it called 9 of the other 25 selective. Where all the functionals agreed it was right for 19 of 38. On 24 further cases it got 11, as does that same guess. This tests the slabs, the energies and that rule together, and says nothing of any one energy's accuracy. The simpler comparisons of rates that are given here weren't tested themselves, and neither they nor the methods' agreement should be read as a forecast of whether or where a film grows. Each surface is one small, ideal patch, which is taken to stay as it is. A rate is that of the most reactive site that was found, however scarce, so a face with few such sites can seem as reactive as one with many. Steps, grain boundaries, dirt, later reactions, the precursor's decomposition in the gas and the growth of nuclei are left out, so a ratio of first steps' rates isn't a film's selectivity. This method's transition states missed our check against measurements: r²SCAN+rVV10 put 18 of 19, mostly of small molecules on silicon and metals, lower against the gas than experiments do, and was off by 0.38 eV on average (76% of their mean size, or 3.7 decades in a rate at 250 °C), and rev-vdW-DF2 by 0.30 eV (59%). A second check judged r²SCAN+rVV10's mean errors by pass marks that we fixed beforehand. Its measurements are mostly of small molecules, and its desorptions mostly of weakly bound ones, near 200 K. The 55 free-energy barriers to desorption from metals were 22% off, mostly too high, which passes, but is no better than guessing one value for all (rev-vdW-DF2 was 30% off, mostly too low, and misses). Without Au and Ag r²SCAN+rVV10's error is 32%, which would miss. The 31 on bare oxides and graphite were 18% off, which passes (rev-vdW-DF2 was 29% off, and misses). The 20 prefactors of desorption were 1.5 decades off, mostly too high, which only just passes, but is no better than guessing one value for all. The 16 free-energy barriers to a first reaction on metals were 26% off, mostly too low, which misses (rev-vdW-DF2 was 26% off, mostly too low, and misses). The 14 free-energy barriers to a layer's decomposition on metals were 51% off, mostly too high, which misses, and is no better than guessing one value for all (rev-vdW-DF2 was 50% off, and misses). The worst was four times too high, in a perfect layer that left its fragments no free site, and 3 more layers gave no value. The 10 chances that a precursor reacts at a collision were 4.2 decades off, too high in 8, which misses, and is no better than guessing one value for all (rev-vdW-DF2 was 4.0 decades off, too high in 8, and misses). About half of those references are our estimates from the dose that saturates a face, whereas the calculation is for its best site. The 12 chances that H₂ or CH₄ reacts at a collision with a metal were 1.6 decades off, too high in 12, which passes (rev-vdW-DF2 was 1.0 decades off, too high in 10, and passes). The 43 full layers' densities were 27% off, which misses. On metals the outcome was right for 42 of 43 molecules that react on heating, and 18 of 27 that leave whole, which misses. Another 5 of its slowest cases hadn't ended. No rate was checked for a precursor of Mo, Ru or Hf, on a native oxide, or for any precursor on a layer. The SiO₂ slab isn't in its lowest form. The values here count from the slab as it was prepared, unless they say otherwise.", "definitions": "Energies are electronic ones, in eV, with no zero-point term. A binding energy, a top and a reaction energy count from the surface and the molecule apart, and are negative where they lie lower. A reaction's top is its highest saddle, or what stands in for one, and its products may lie higher still. Its barrier is that top above the whole molecule's bound state, as it's given. No barrier was searched between that state and the gas or a path's start, so the desorption barrier is taken as the binding's size. A reaction's values are those of the site where its path was followed, and its product may lie lower at another. A table of the fastest reaction's rates takes each method's own fastest at each temperature. A star marks what is bound to the surface, and ·H a molecule or ligand that has taken up a hydrogen.", "rates": {"about": "Rates are by transition-state theory, from each named method's energies on r²SCAN+rVV10's structures, with a value for each temperature. The spread is the range of the methods' logarithms. rev-vdW-DF2 and optB88-vdW are close kin, so their agreement shows little. Gases are ideal, with their translation, rigid rotation, symmetry number and spin. Calculated vibrations are r²SCAN+rVV10's harmonic ones, of the whole molecule and of the surface's light atoms that it engages. A small imaginary one counts as real, and any under 50 cm⁻¹ is raised to that. Estimated vibrations come from a rule of ours, which turns a gas's rigid motions into soft vibrations and is fitted to calculated ones, so their prefactors are only typical ones. On 919 calculated states, most of them outside that fit, it misses the free energy's thermal part by 12% on average (about 13-fold in a rate at 280 °C), and by far more with bulky ligands, so it's shifted to match a like calculated state where there is one. Where H₂ meets a precursor's fragment, the estimate for a top or an added product is instead the median of the like calculated ones, which misses those by 7% on average. Every site is taken to cover 0.2 nm², to match the calculated one, to ignore its neighbours and to trap each molecule that strikes it while it's empty. Desorption follows from that by detailed balance. “At once” marks a constant over kT/h, about 10¹³ s⁻¹, where this theory fails and no spread is given. A reaction's rate is how fast an unreacted site is converted for good, if that were its only reaction. A product can fall back until its by-product leaves, or until a further step uses it up, which is assumed to take a second. Only the time that a site spends unreacted is counted, so a rate can exceed that step's. The rate includes the wait for a molecule, so it can't exceed the collisions, and methods that all reach that limit may still differ on the barrier. Tunnelling, other conformers and a weakly bound molecule's free gliding are left out, so the spread isn't the whole error. These are single steps on an ideal face, and not rates of growth.", "celsius": [250, 400, 550], "pressures_Pa": {"precursor": 10, "co-reactant": 100}}, "surfaces": {"oxidised Ru": {"is": "a disordered RuO₂ layer on Ru(0001), with 3.8 OH per nm² (a model of ruthenium's native oxide)", "note": "This is one patch of 1.6 nm², whose sites differ from each other and from other patches', and it has many forms of much the same energy. Its thickness and oxygen content were set, and not calculated. In r²SCAN+rVV10 some of its Ru have weak moments, which weren't checked against a measurement.", "work_function_eV": {"r²SCAN+rVV10": 5.54}}, "SiO₂": {"is": "amorphous SiO₂ with 4.1 OH per nm²", "note": "This is one patch of 1.5 nm² of one glass, whose sites differ from each other and from other patches'. It has strained small rings, and hollows about 5 Å deep.", "slab's_band_edges_from_the_vacuum_eV": {"r²SCAN+rVV10": {"highest_filled": -8.15, "lowest_empty": -1.93}, "HSE06-D3(BJ)": {"highest_filled": -9.09, "lowest_empty": -1.75}}}}, "precursor_on_the_clean_surfaces": {"oxidised Ru": {"cell": "1.57 nm², 132 atoms before the gas, 1×1 k-points and 540 eV", "doubts": ["Some of these results are doubtful; see the notes after them."], "whole_molecule": {"held_by": "1 bond between its Mo and the face's O, 1 bond between its Cl and the face's Ru, 1 bond between its O and the face's Ru, 1 hydrogen bond between its O and the face's H and 3 hydrogen bonds between its Cl and the face's H", "shortest_distances_Å": {"its Mo to the face's O": 2.07, "its Cl to the face's Ru": 2.31, "its O to the face's Ru": 2.05}, "its_most_stretched_bond": "Mo–Cl, by 10%", "bader_charge_of_the_bound_molecule_e": -0.6, "binding_energy_eV": {"r²SCAN+rVV10": -2.56, "rev-vdW-DF2": -1.9, "optB88-vdW": -2.04, "spread": "0.66 eV (26%)"}, "vibrations": "estimated", "desorption": {"log10_prefactor_per_second_at_400_C": 18.2, "log10_rate_constant_per_second": {"r²SCAN+rVV10": [-6.5, -1.0, 2.5], "rev-vdW-DF2": [-0.2, 3.9, 6.5], "optB88-vdW": [-1.5, 2.9, 5.7], "spread": [6.3, 4.9, 4.0]}}}, "fastest_reaction_by_r²SCAN+rVV10_at_400_C": {"equation": "O–H* + MoOCl₄ → O–MoOCl₃* + HCl", "sort": "exchange of its Cl with the face's O–H", "lengths_at_its_top_Å": {"O–H, parting": 1.35, "H–Cl, forming": 1.47, "Mo–O, forming": 1.87}, "barrier_eV": {"r²SCAN+rVV10": 0.86, "rev-vdW-DF2": 0.75, "optB88-vdW": 0.8, "spread": "0.11 eV (13%)"}, "top_eV": {"r²SCAN+rVV10": -1.7, "rev-vdW-DF2": -1.15, "optB88-vdW": -1.23, "spread": "0.55 eV (32%)"}, "reaction_energy_with_the_by_product_in_the_gas_eV": {"r²SCAN+rVV10": -1.65, "rev-vdW-DF2": -1.15}, "desorption_barrier_of_the_by_product_eV": {"r²SCAN+rVV10": 0.52, "rev-vdW-DF2": 0.46, "optB88-vdW": 0.52, "spread": "0.06 eV (12%)"}, "vibrations": "calculated and estimated", "log10_prefactor_per_second_at_400_C": 13.2}, "log10_rate_of_the_fastest_reaction_per_site_per_second": {"r²SCAN+rVV10": [4.1, 4.1, 4.1], "rev-vdW-DF2": [4.2, 4.1, 4.1], "optB88-vdW": [4.1, 4.1, 4.1], "spread": [0.1, 0.0, 0.0]}, "other_reactions": [{"equation": "MoOCl₄ → MoOCl₃* + Cl*", "doubts": ["Some of these results are doubtful; see the notes after them."], "r²SCAN+rVV10": {"top_eV": -1.63, "reaction_energy_eV": -2.16}, "notes_on_the_results": {"doubts": ["At 400 °C its product mostly falls back.", "Another proposed path, which might be lower, came to nothing in DFT.", "Its reaction energy is that of a lower form of the product, to which no way was calculated."]}}, {"equation": "MoOCl₄ → MoCl₄* + O*", "doubts": ["Some of these results are doubtful; see the notes after them."], "r²SCAN+rVV10": {"top_eV": -1.53, "reaction_energy_eV": -1.54}, "notes_on_the_results": {"doubts": ["At 400 °C its product mostly falls back.", "Bonds changed as its surface was relaxed, so that may differ from its description.", "Its product is only a shoulder just past the saddle, and no settled form of it was found."]}}], "notes_on_the_results": {"doubts": ["The face has rearranged under the bound molecule, in that 1 of its Ru–O bonds parted. The binding includes that, and no barrier to it was searched for.", "The single point of the bound molecule, whose energy is the one used, lies 0.05 eV above the run that made its structure, so the two are probably in different electronic states.", "The program warned of the electronic state or energy of the bound molecule (lower energy magnetic state)."]}}, "SiO₂": {"cell": "1.45 nm², 101 atoms before the gas, 1×1 k-points and 540 eV", "whole_molecule": {"held_by": "1 bond between its Mo and the face's O and 1 hydrogen bond between its Cl and the face's H", "shortest_distances_Å": {"its Mo to the face's O": 2.42, "its Cl to the face's H": 2.36}, "its_most_stretched_bond": "Mo–Cl, by 4%", "bader_charge_of_the_bound_molecule_e": -0.02, "binding_energy_eV": {"r²SCAN+rVV10": -0.96, "rev-vdW-DF2": -0.78, "optB88-vdW": -0.95, "HSE06-D3(BJ)": -0.97, "ωB97M-V": -0.99, "spread": "0.21 eV (22%)"}, "vibrations": "calculated", "desorption": {"log10_prefactor_per_second_at_400_C": 17.2, "log10_rate_constant_per_second": {"r²SCAN+rVV10": [9.2, 11.0, 12.1], "rev-vdW-DF2": [10.9, 12.3, 13.2], "optB88-vdW": [9.3, 11.0, 12.1], "HSE06-D3(BJ)": [9.0, 10.9, 12.0], "ωB97M-V": [8.9, 10.7, 11.9], "spread": [2.0, 1.6, 1.3]}}}, "fastest_reaction_by_r²SCAN+rVV10_at_400_C": {"equation": "O–H* + MoOCl₄ → O–MoOCl₃* + HCl", "doubts": ["Some of these results are doubtful; see the notes after them."], "sort": "exchange of its Cl with the face's O–H", "lengths_at_its_top_Å": {"O–Mo, forming": 3.18}, "barrier_eV": {"r²SCAN+rVV10": 0.66, "rev-vdW-DF2": 0.58, "optB88-vdW": 0.61, "HSE06-D3(BJ)": 0.63, "ωB97M-V": 0.68, "spread": "0.10 eV (15%)"}, "top_eV": {"r²SCAN+rVV10": -0.3, "rev-vdW-DF2": -0.2, "optB88-vdW": -0.33, "HSE06-D3(BJ)": -0.34, "ωB97M-V": -0.31, "spread": "0.14 eV (47%)"}, "reaction_energy_with_the_by_product_in_the_gas_eV": {"r²SCAN+rVV10": 0.03, "rev-vdW-DF2": 0.08, "optB88-vdW": -0.03, "HSE06-D3(BJ)": -0.04, "ωB97M-V": -0.06, "spread": "0.14 eV"}, "the_same_with_the_product_settled_to_a_lower_form_which_the_rates_do_not_use_eV": {"r²SCAN+rVV10": -0.5, "rev-vdW-DF2": -0.35, "optB88-vdW": -0.5, "HSE06-D3(BJ)": -0.54, "ωB97M-V": -0.63, "spread": "0.28 eV (56%)"}, "desorption_barrier_of_the_by_product_eV": {"r²SCAN+rVV10": 0.5, "rev-vdW-DF2": 0.4, "optB88-vdW": 0.44, "HSE06-D3(BJ)": 0.42, "ωB97M-V": 0.36, "spread": "0.14 eV (28%)"}, "vibrations": "calculated", "log10_prefactor_per_second_at_400_C": 13.0, "notes_on_the_results": {"doubts": ["Its top is that of an earlier step, on the one way that DFT traced back from its path's start, and another way might be lower."]}}, "log10_rate_of_the_fastest_reaction_per_site_per_second": {"r²SCAN+rVV10": [1.4, 1.0, 0.8], "rev-vdW-DF2": [0.5, 0.3, 0.2], "optB88-vdW": [1.8, 1.3, 1.0], "HSE06-D3(BJ)": [1.9, 1.4, 1.1], "ωB97M-V": [1.6, 1.1, 0.9], "spread": [1.4, 1.1, 0.9]}, "other_reactions": [{"equation": "O–H* + MoOCl₄ → O–MoCl₄(OH)*", "doubts": ["Some of these results are doubtful; see the notes after them."], "r²SCAN+rVV10": {"top_eV": -0.11, "reaction_energy_eV": -0.13}, "notes_on_the_results": {"doubts": ["At 400 °C its product mostly falls back.", "Its product is only a shoulder just past the saddle, and no settled form of it was found."]}}]}}, "co_reactant_on_the_clean_surface": {"oxidised Ru": {"cell": "1.57 nm², 132 atoms before the gas, 1×1 k-points and 540 eV", "whole_molecule": {"held_by": "no bond or hydrogen bond, going by distances", "shortest_distances_Å": {"its H to the face's Ru": 1.98}, "its_most_stretched_bond": "H–H, by 6%", "bader_charge_of_the_bound_molecule_e": 0.08, "binding_energy_eV": {"r²SCAN+rVV10": -0.27, "rev-vdW-DF2": -0.15, "optB88-vdW": -0.15, "spread": "0.12 eV (44%)"}, "vibrations": "calculated", "desorption": {"log10_rate_constant_per_second": {"r²SCAN+rVV10": ["at once", "at once", "at once"], "rev-vdW-DF2": ["at once", "at once", "at once"], "optB88-vdW": ["at once", "at once", "at once"]}}}, "fastest_reaction_by_r²SCAN+rVV10_at_400_C": {"equation": "OH* + H₂ → H* + H₂O", "sort": "condensation of its H–H with the face's O–H group", "lengths_at_its_top_Å": {"H–H, parting": 0.86, "H–O, forming": 1.56, "Ru–H, forming": 1.87}, "barrier_eV": {"r²SCAN+rVV10": 0.54, "rev-vdW-DF2": 0.55, "optB88-vdW": 0.61, "spread": "0.07 eV (13%)"}, "top_eV": {"r²SCAN+rVV10": 0.27, "rev-vdW-DF2": 0.4, "optB88-vdW": 0.46, "spread": "0.19 eV (70%)"}, "reaction_energy_with_the_by_product_in_the_gas_eV": {"r²SCAN+rVV10": 0.39, "rev-vdW-DF2": 0.43, "optB88-vdW": 0.5, "spread": "0.11 eV (28%)"}, "desorption_barrier_of_the_by_product_eV": {"r²SCAN+rVV10": 1.27, "rev-vdW-DF2": 1.13, "optB88-vdW": 1.16, "spread": "0.14 eV (11%)"}, "vibrations": "calculated", "log10_prefactor_per_second_at_400_C": 12.2}, "log10_rate_of_the_fastest_reaction_per_site_per_second": {"r²SCAN+rVV10": [0.0, 0.7], "rev-vdW-DF2": [-1.3, -0.3, 0.3], "optB88-vdW": [-1.8, -0.7, 0.0]}, "other_reactions": [{"equation": "H₂ → H* + H*", "r²SCAN+rVV10": {"top_eV": -0.2, "reaction_energy_eV": -0.72}, "notes_on_the_results": {"doubts": ["At 400 °C its product mostly falls back."]}}]}}, "co_reactant_on_what_the_precursor_leaves_at_250_C": {"oxidised Ru": {"the_fragment": "It's the product of O–H* + MoOCl₄ → O–MoOCl₃* + HCl. The fragment is taken as given. By r²SCAN+rVV10 at 250 °C and 10 Pa it forms at 10^4.1 s⁻¹ for each site. An atom that is called the face's may be the fragment's.", "cell": "1.57 nm², 136 atoms before the gas, 1×1 k-points and 540 eV", "whole_molecule": {"held_by": "no bond or hydrogen bond, going by distances", "shortest_distances_Å": {"its H to the face's Mo": 2.62}, "bader_charge_of_the_bound_molecule_e": 0.02, "binding_energy_eV": {"r²SCAN+rVV10": -0.13, "rev-vdW-DF2": -0.09, "optB88-vdW": -0.11, "spread": "0.04 eV (31%)"}, "vibrations": "calculated", "desorption": {"log10_rate_constant_per_second": {"r²SCAN+rVV10": ["at once", "at once", "at once"], "rev-vdW-DF2": ["at once", "at once", "at once"], "optB88-vdW": ["at once", "at once", "at once"]}}}, "fastest_reaction_by_r²SCAN+rVV10_at_400_C": {"equation": "MoOCl₃* + H₂ → MoHOCl₂* + HCl", "sort": "transfer of its hydrogen to the fragment's Cl", "lengths_at_its_top_Å": {"H–H, parting": 1.15, "H–Cl, forming": 1.43, "Mo–H, forming": 1.82}, "barrier_eV": {"r²SCAN+rVV10": 1.02, "rev-vdW-DF2": 1.04, "optB88-vdW": 1.09, "spread": "0.07 eV (7%)"}, "top_eV": {"r²SCAN+rVV10": 0.89, "rev-vdW-DF2": 0.95, "optB88-vdW": 0.99, "spread": "0.10 eV (11%)"}, "reaction_energy_with_the_by_product_in_the_gas_eV": {"r²SCAN+rVV10": 1.02, "rev-vdW-DF2": 1.04, "optB88-vdW": 1.1, "spread": "0.08 eV (8%)"}, "desorption_barrier_of_the_by_product_eV": {"r²SCAN+rVV10": 0.26, "rev-vdW-DF2": 0.2, "optB88-vdW": 0.27, "spread": "0.07 eV (27%)"}, "vibrations": "calculated", "log10_prefactor_per_second_at_400_C": 10.8}, "log10_rate_of_the_fastest_reaction_per_site_per_second": {"r²SCAN+rVV10": [-5.6, -3.6, -2.4], "rev-vdW-DF2": [-6.1, -4.0, -2.7], "optB88-vdW": [-6.4, -4.3, -2.9], "spread": [0.8, 0.7, 0.5]}, "other_reactions": [{"equation": "MoOCl₃* + H₂ → MoHCl₃(OH)*", "r²SCAN+rVV10": {"top_eV": 1.07, "reaction_energy_eV": 0.24}, "notes_on_the_results": {"doubts": ["At 400 °C its product mostly falls back."]}}]}, "SiO₂": {"the_fragment": "It's the product of O–H* + MoOCl₄ → O–MoOCl₃* + HCl. The fragment is taken as given. By r²SCAN+rVV10 at 250 °C and 10 Pa it forms at 10^1.4 s⁻¹ for each site. That first reaction has doubts of its own. An atom that is called the face's may be the fragment's.", "cell": "1.45 nm², 105 atoms before the gas, 1×1 k-points and 540 eV", "whole_molecule": {"held_by": "no bond or hydrogen bond, going by distances", "shortest_distances_Å": {"its H to the face's Cl": 3.47}, "bader_charge_of_the_bound_molecule_e": 0.0, "binding_energy_eV": {"r²SCAN+rVV10": -0.02, "rev-vdW-DF2": -0.02, "optB88-vdW": -0.03, "HSE06-D3(BJ)": -0.04, "ωB97M-V": -0.03, "spread": "0.02 eV"}, "vibrations": "calculated", "desorption": {"log10_prefactor_per_second_at_400_C": 11.1, "log10_rate_constant_per_second": {"r²SCAN+rVV10": [12.0, 11.8, 11.6], "rev-vdW-DF2": [11.9, 11.8, 11.6], "optB88-vdW": [11.9, 11.7, 11.6], "HSE06-D3(BJ)": [11.8, 11.7, 11.5], "ωB97M-V": [11.9, 11.7, 11.6], "spread": [0.2, 0.1, 0.1]}}}, "fastest_reaction_by_r²SCAN+rVV10_at_400_C": {"equation": "MoOCl₃* + H₂ → MoHOCl₂* + HCl", "sort": "transfer of its hydrogen to the fragment's Cl", "lengths_at_its_top_Å": {"H–H, parting": 0.79, "H–Cl, forming": 2.05, "Mo–H, forming": 2.06}, "barrier_eV": {"r²SCAN+rVV10": 1.24, "rev-vdW-DF2": 1.26, "optB88-vdW": 1.28, "HSE06-D3(BJ)": 1.26, "ωB97M-V": 1.21, "spread": "0.07 eV (6%)"}, "top_eV": {"r²SCAN+rVV10": 1.21, "rev-vdW-DF2": 1.24, "optB88-vdW": 1.25, "HSE06-D3(BJ)": 1.22, "ωB97M-V": 1.18, "spread": "0.07 eV (6%)"}, "reaction_energy_with_the_by_product_in_the_gas_eV": {"r²SCAN+rVV10": 1.04, "rev-vdW-DF2": 1.02, "optB88-vdW": 1.09, "HSE06-D3(BJ)": 0.84, "ωB97M-V": 0.74, "spread": "0.35 eV (34%)"}, "desorption_barrier_of_the_by_product_eV": {"r²SCAN+rVV10": 0.39, "rev-vdW-DF2": 0.35, "optB88-vdW": 0.45, "HSE06-D3(BJ)": 0.42, "ωB97M-V": 0.39, "spread": "0.10 eV (26%)"}, "vibrations": "calculated", "log10_prefactor_per_second_at_400_C": 8.9}, "log10_rate_of_the_fastest_reaction_per_site_per_second": {"r²SCAN+rVV10": [-8.8, -6.0, -4.2], "rev-vdW-DF2": [-9.0, -6.2, -4.3], "optB88-vdW": [-9.1, -6.2, -4.4], "HSE06-D3(BJ)": [-8.8, -6.0, -4.2], "ωB97M-V": [-8.5, -5.8, -4.0], "spread": [0.6, 0.4, 0.4]}, "other_reactions": [{"equation": "MoOCl₃* + H₂ → MoHCl₃(OH)*", "r²SCAN+rVV10": {"top_eV": 2.19, "reaction_energy_eV": 1.09}, "notes_on_the_results": {"doubts": ["At 400 °C its product mostly falls back."]}}]}}, "comparison": {"about": "These are calculated steps on ideal slabs, and no forecast of whether or where a film grows, even where the methods agree. A rule that we built on such steps called 22 of 50 published cases of selective deposition rightly (44%), where always saying “no selectivity” gets 25. What follows comes from the same states as the rates above. The precursor's uptake is how often an empty site gains it for at least a second. Where the bound molecule stays that long, every collision is assumed to count, less any that a calculated saddle before that state turns back. Otherwise it's the collisions times the chance of its likeliest reaction that leaves its central atom there. It has a range where a product can fall back or carry that atom off, or where the whole molecule, if it ignored its neighbours, would fill most sites but leaves within a second, as the further step that uses that state up takes a second or no time. Where r²SCAN+rVV10 has a by-product leave within that second, its calculated exit is the further step, and gives no range.", "log10_of_the_precursor's_uptake_on_oxidised Ru_over_that_on_SiO₂": {"r²SCAN+rVV10": [2.7, 3.1, 3.3], "rev-vdW-DF2": [3.6, 3.8, 3.8], "optB88-vdW": [2.4, 2.8, 3.0], "spread": [1.0, 0.8]}, "at_400_C": "By r²SCAN+rVV10, on oxidised Ru the precursor binds by 2.6 eV and stays, and is assumed to be taken up at every collision, which is an upper limit, as any barrier on its way in is left out. On oxidised Ru the face has to rearrange to reach its bound state. On SiO₂ the precursor is taken up by reacting (O–H* + MoOCl₄ → O–MoOCl₃* + HCl), at about 10^1 s⁻¹. On SiO₂ that reaction may have an easier way than the one that is given, so the rate may be too low. Its calculated uptake is at least tenfold faster on oxidised Ru by all 3 methods. It's over 1 s⁻¹ on both by all 3 methods."}, "run_times": {"about": "Measured hours of all the calculations that this pair draws on, most of which other records share. A card is a GPU.", "programs": ["dft", "dft", "PET-MAD-S 1.6.0", "PET-OMat-S 1.0.0", "dft-python", "simple-dftd3 1.7"], "r²SCAN+rVV10": {"core_hours": 1763.85, "card_hours": 2.29}, "rev-vdW-DF2": {"core_hours": 109.04}, "optB88-vdW": {"core_hours": 134.21}, "HSE06-D3(BJ)": {"core_hours": 8.16, "card_hours": 0.06}, "ωB97M-V": {"core_hours": 15.48, "card_hours": 0.13}, "searches, and other runs": {"core_hours": 819.74, "card_hours": 0.11}}}